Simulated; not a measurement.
{"series": "Te on C's site in different crystals, at a charge of +2, as a scatterer of heat", "what_changes": "the host, in order of its own conductivity", "about": "These values are gathered from the members' own records, and the series may have further members that aren't given here. A pair of members is compared in the methods that have both. The methods disagree on it if two put it in opposite orders, each by more than any stated margin, and it's otherwise too close to tell if one is within that margin. Signs are counted likewise. A percentage is null where the mean size is within the margin. Agreement between methods doesn't show that they're right.", "quantities": [{"quantity": "the thermal resistivity that 1e20 defects per cm³ add at 300 K, in m K/kW", "methods_and_checks": ["Each value is from VASP's force constants in that method, our T-matrix for one defect, and phono3py's Boltzmann equation, with our own sum over the three lowest branches. HSE06 and PBEsol take part of their force constants from r²SCAN, so the three aren't independent. Scattering by free carriers is left out, and for dopants that give them the measured added resistivity is typically four times r²SCAN's. For other impurities r²SCAN's is typically off by a factor of 1.6, either way. Both missed our pass mark of 1.5. Defects nearly always lower the conductivity, so the tally of signs says little here."], "members": [{"member": "4H-SiC", "note": "It's at 2a (0, 0, 0.1874).", "r²SCAN": 5.31, "HSE06": 5.23, "PBEsol": 5.62}, {"member": "3C-SiC", "r²SCAN": 4.32, "HSE06": 4.3, "PBEsol": 4.62}, {"member": "diamond", "r²SCAN": 1.81, "HSE06": 1.68, "PBEsol": 1.77}], "agreement": {"all methods": {"on_each_member's_sign": {"agree": 3, "disagree": 0}, "on_each_pair's_order": {"agree": 3, "disagree": 0}}, "HSE06 against r²SCAN": {"on_each_member's_sign": {"agree": 3, "disagree": 0}, "on_each_pair's_order": {"agree": 3, "disagree": 0}, "mean_difference": -0.0767, "mean_absolute_difference_as_percent_of_the_mean_size": 2.0, "mean_absolute_difference_in_changes_between_members_as_percent_of_their_mean_size": 3.1}, "PBEsol against r²SCAN": {"on_each_member's_sign": {"agree": 3, "disagree": 0}, "on_each_pair's_order": {"agree": 3, "disagree": 0}, "mean_difference": 0.19, "mean_absolute_difference_as_percent_of_the_mean_size": 5.7, "mean_absolute_difference_in_changes_between_members_as_percent_of_their_mean_size": 10.0}}}, {"quantity": "the fall in the conductivity, as a mean over directions, at 300 K with 1e20 defects per cm³, in per cent", "methods_and_checks": ["Each value is from VASP's force constants in that method, our T-matrix for one defect, and phono3py's Boltzmann equation, with our own sum over the three lowest branches. HSE06 and PBEsol take part of their force constants from r²SCAN, so the three aren't independent. Scattering by free carriers is left out, and for dopants that give them the measured added resistivity is typically four times r²SCAN's. For other impurities r²SCAN's is typically off by a factor of 1.6, either way. Both missed our pass mark of 1.5. Defects nearly always lower the conductivity, so the tally of signs says little here."], "members": [{"member": "4H-SiC", "note": "It's at 2a (0, 0, 0.1874).", "r²SCAN": 68.6, "HSE06": 70.4, "PBEsol": 70.0}, {"member": "3C-SiC", "r²SCAN": 67.3, "HSE06": 69.0, "PBEsol": 68.1}, {"member": "diamond", "r²SCAN": 80.3, "HSE06": 80.8, "PBEsol": 79.8}], "agreement": {"margin": 1.0, "all methods": {"on_each_member's_sign": {"agree": 3, "disagree": 0}, "on_each_pair's_order": {"agree": 3, "disagree": 0}}, "HSE06 against r²SCAN": {"on_each_member's_sign": {"agree": 3, "disagree": 0}, "on_each_pair's_order": {"agree": 3, "disagree": 0}, "mean_difference": 1.33, "mean_absolute_difference_as_percent_of_the_mean_size": 1.9, "mean_absolute_difference_in_changes_between_members_as_percent_of_their_mean_size": 10.0}, "PBEsol against r²SCAN": {"on_each_member's_sign": {"agree": 3, "disagree": 0}, "on_each_pair's_order": {"agree": 3, "disagree": 0}, "mean_difference": 0.567, "mean_absolute_difference_as_percent_of_the_mean_size": 1.2, "mean_absolute_difference_in_changes_between_members_as_percent_of_their_mean_size": 14.6}}}, {"quantity": "the guest's mean stiffness against being moved alone, as a change in per cent from that of the atom that it replaces", "methods_and_checks": ["Each value is from VASP's force constants in that method, our T-matrix for one defect, and phono3py's Boltzmann equation, with our own sum over the three lowest branches. HSE06 and PBEsol take part of their force constants from r²SCAN, so the three aren't independent. Scattering by free carriers is left out, and for dopants that give them the measured added resistivity is typically four times r²SCAN's. For other impurities r²SCAN's is typically off by a factor of 1.6, either way. Both missed our pass mark of 1.5."], "members": [{"member": "4H-SiC", "note": "It's at 2a (0, 0, 0.1874).", "r²SCAN": 2.0, "HSE06": 0.0, "PBEsol": -2.0}, {"member": "3C-SiC", "r²SCAN": 3.0, "HSE06": 1.0, "PBEsol": -1.0}, {"member": "diamond", "r²SCAN": 30.0, "HSE06": 25.0, "PBEsol": 26.0}], "agreement": {"margin": 2.0, "all methods": {"on_each_member's_sign": {"agree": 1, "disagree": 0, "too_close_to_tell": 2}, "on_each_pair's_order": {"agree": 2, "disagree": 0, "too_close_to_tell": 1}}, "HSE06 against r²SCAN": {"on_each_member's_sign": {"agree": 1, "disagree": 0, "too_close_to_tell": 2}, "on_each_pair's_order": {"agree": 2, "disagree": 0, "too_close_to_tell": 1}, "mean_difference": -3.0, "mean_absolute_difference_as_percent_of_the_mean_size": 25.7, "mean_absolute_difference_in_changes_between_members_as_percent_of_their_mean_size": 10.7}, "PBEsol against r²SCAN": {"on_each_member's_sign": {"agree": 1, "disagree": 0, "too_close_to_tell": 2}, "on_each_pair's_order": {"agree": 2, "disagree": 0, "too_close_to_tell": 1}, "mean_difference": -4.0, "mean_absolute_difference_as_percent_of_the_mean_size": 34.3, "mean_absolute_difference_in_changes_between_members_as_percent_of_their_mean_size": 0.0}}}]}